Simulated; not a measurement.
{"formula": "Al2PuCl8", "space_group": "C2/c", "property": "relaxed structure and formation energy", "method": {"name": "r²SCAN+rVV10", "program": "dft", "known_error": "On compounds of Pa to Cm in our tests, with or without rVV10, it missed over 50 measured formation enthalpies by 0.07 to 0.08 eV per atom and 147 volumes by 2.2% on average."}, "notes": ["A learned potential took the relaxation's first steps, and DFT finished it. No distortion of lower symmetry was looked for, except any that an order of spins or orbitals brings, so the crystal may be unstable against one.", "The values with spin–orbit coupling rest on a further run, with no atom moved and the spins started along c. All the others leave it out. With Pa to Cm we haven't tested the coupling's effect on the formation energy against measurement, and it can differ much between functionals and between programs.", "The hull is built from a list of measured and predicted phases of these elements, in the same method. Most of those were relaxed by a learned potential and then loosely by DFT, which in a few left the potential's cell as it was.", "In our tests the cohesive energies of Th to Cm missed by up to 1 eV per atom.", "The density takes Pu's mass number as 244.", "A label such as Cl1 counts that element's sites, in the structure's order.", "The formation energy is relative to fcc Al, distorted δ-Pu (not its usual form, antiferromagnetic in r²SCAN+rVV10, unlike the real metal) and Cl₂ molecules.", "Our list of phases has no other structure of this formula, so none was compared.", "A partly filled 5f shell has several states in r²SCAN, and a calculation can end in one that is up to 0.1 eV per atom above the lowest, with another gap and another ranking of the magnetic orders.", "The moments on plutonium are the spins alone, without the orbital moment, which opposes the spin and is usually as large or larger. The real moments on plutonium, and their order, may be quite different, or they may vanish. With five 5f electrons plutonium's real moment is about 1 μB at most, and with six it is zero, so a larger spin here doesn't mean a larger real moment.", "Plutonium has no stable isotope, so this crystal is radioactive.", "Its two gaps alone don't show whether spin–orbit coupling has inverted the bands.", "With spin–orbit coupling a gap in r²SCAN+rVV10 is usually too narrow, unless the bands are inverted, so it needn't be nearer the real one than the gap without.", "r²SCAN+rVV10 can choose the wrong magnetic order, or give one to a crystal that really has none."], "caution": "Some of these results are doubtful; see the notes after them.", "structure": {"cell": {"a": 16.096, "b": 9.225, "c": 10.463, "beta": 129.39}, "sites": [["Al", "8f", 0.0965, 0.2667, 0.055], ["Pu", "4e", 0, 0.0364, 0.25], ["Cl", "8f", 0.0649, 0.1705, 0.6005], ["Cl", "8f", 0.1074, 0.4747, -0.012], ["Cl", "8f", 0.1467, 0.2535, 0.3011], ["Cl", "8f", 0.1882, 0.1095, 1.0363]], "relaxed_in": "r²SCAN+rVV10", "before_relaxation": {"source": "a calculated one from the Alexandria database", "space_group": "C2/c", "cell": {"a": 18.191, "b": 9.955, "c": 9.829, "beta": 121.02}, "sites": [["Al", "8f", 0.0985, 0.2502, 0.0619], ["Pu", "4e", 0, 0.0318, 0.25], ["Cl", "8f", 0.036, 0.1739, 0.5628], ["Cl", "8f", 0.1109, 0.4477, 0.003], ["Cl", "8f", 0.137, 0.2198, 0.3091], ["Cl", "8f", 0.1608, 0.1007, 0.9942]]}}, "values": {"formation_energy_eV_per_atom": -1.957, "energy_above_hull_meV_per_atom": 82, "cohesive_energy_eV_per_atom": 3.93, "band_gap_eV": 0.72, "gap_is_direct": true, "least_direct_gap_eV": 0.72, "density_g_per_cm3": 3.22, "volume_Å3_per_atom": 27.29, "magnetic_order": "ferromagnetic", "kind_of_order_is_decided_in_this_method": false, "net_moment_μB_per_formula_unit": 6.0, "formation_energy_with_spin_orbit_eV_per_atom": -1.923, "band_gap_with_spin_orbit_eV": 0.48, "dimensions_of_bonding": 1, "is_polar": false, "nearest_neighbours_Å": {"Al–Cl": 2.09, "Pu–Cl": 2.88}, "neighbours": {"Al": "4 Cl (1 at 2.09, 2 at 2.16 and 1 at 2.20 Å) [AlCl₄ tetrahedron, angles 102 to 116°]", "Pu": "8 Cl at 2.88 to 3.35 Å", "Cl1": "1 Al at 2.20 Å and 2 Pu at 3.04 and 3.35 Å", "Cl2": "1 Al at 2.09 Å", "Cl3": "1 Al at 2.16 Å and 1 Pu at 2.88 Å", "Cl4": "1 Al at 2.16 Å and 1 Pu at 2.91 Å"}, "shortest_distances_of_other_pairs_Å": {"Al–Pu": 3.76}, "lowest_mixture_of_other_formulas": [{"formula": "AlCl3", "space_group": "C2/m", "share_of_atoms": 0.606, "formation_energy_eV_per_atom": -1.856, "structure_is_from": "the Materials Project"}, {"formula": "PuCl3", "space_group": "P6_3/m", "share_of_atoms": 0.364, "formation_energy_eV_per_atom": -2.514, "structure_is_from": "the Materials Project"}, {"formula": "Al", "share_of_atoms": 0.03}], "energy_above_that_mixture_meV_per_atom": 82}, "notes_on_the_results": {"notes": ["Through its 4 Cl, Al shares edges with 2 Pu. Through its 8 Cl, Pu shares edges with 4 Al and 2 Pu.", "The strongest bonds, judged by their lengths, form chains, and the shortest contact between those is Cl–Cl at 3.29 Å.", "The magnetic order is undecided, since the lowest states are too close to rank with confidence.", "The band gap is direct, at the zone-boundary point k = (1, 0, 0). Both edges of the gap belong to the majority spin. r²SCAN puts the filled 5f levels of plutonium too high and the empty ones too low, so the real gap may be much wider than r²SCAN's, as it was by 1.5 to 2 eV in our tests of three dioxides. Here k is in the reciprocal axes of the conventional cell."]}, "run_times": {"relaxation_and_ground_state": ["The learned potential PET-OMat, first guess at the structure, which DFT may not use (22 atoms): 15 s on 4 vCPUs (Intel Xeon).", "r²SCAN+rVV10 single point, 20 runs (spin-polarised): from 21 s (22 atoms, 3×3×3 k-mesh, light settings) to 6.4 min (22 atoms, 4×4×4 k-mesh) on 16 vCPUs, summing to 43 min.", "r²SCAN+rVV10 relaxation, 5 runs (22 atoms, spin-polarised): from 2.5 min (72 k-points, 2 steps) to 21 min (3×3×3 k-mesh, 22 steps) on 16 vCPUs, summing to 40 min.", "r²SCAN+rVV10 relaxation (44 atoms, 32 k-points, spin-polarised, 2 steps): 32 min on 32 vCPUs (Intel Xeon).", "r²SCAN+rVV10 relaxation, with its SCF unconverged (44 atoms, 32 k-points, spin-polarised): 4.8 min on 16 vCPUs (AMD EPYC).", "r²SCAN+rVV10 single point with band energies, 3 runs (22 atoms, spin-polarised): from 2.9 min (24 k-points, bands at 16 k-points) to 6.9 min (4×4×4 k-mesh, bands at 5 k-points) on 16 vCPUs, summing to 13 min.", "r²SCAN+rVV10+SOC single point with band energies, 2 runs (22 atoms, 24 k-points): 8.3 min (bands at 16 k-points) and 14 min (with a search for the band edges over many further k-points) on 16 vCPUs.", "Together these used 50 vCPU-hours."]}}